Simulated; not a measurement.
{"formula": "MgHfO3", "space_group": "R3c", "property": "lattice thermal conductivity", "of": {"temperature_K": 300}, "method": {"name": "the phonons' Boltzmann equation with three-phonon, four-phonon and isotope scattering, and wave-like tunnelling between branches, on forces from r²SCAN", "program": "The DFT code, phono3py 4.13 and FourPhonon 1.3, with our own scripts for the force constants", "known_error": "In our test of r²SCAN near 300 K on 44 crystals that are bonded in three dimensions, it lay typically 13% above single crystals' measured values and 50% above polycrystals', and one in ten was off by a factor of 2."}, "notes": ["The crystal is taken as perfectly ordered, and any mixing of its elements on one kind of site, as in a solid solution, would usually lower the conductivity, and greatly if their masses differ widely.", "The conductivity is a mean over directions, for the perfect lattice as it is at 0 K, whether or not that survives to this temperature.", "The force constants were fitted to the forces in 142 randomly displaced supercells, with Born charges found by perturbation theory with r²SCAN.", "The strongest bonds set the cubic forces' share, which says little of a loosely held atom.", "The carriers' medians are weighted by the heat that each mode carries, and that of the free path needn't be the product of the other two. These medians follow whichever modes still carry the heat, so more scattering can raise them.", "Branches are counted from the lowest at each wavevector.", "The phonons' mesh has 1,089 wavevectors, and a listed mode's share of the heat is that of all its equivalent wavevectors together. The modes nearest Γ also stand for the longer waves that the mesh misses, so their shares, and those of the lowest frequencies, depend on the mesh.", "Tunnelling between branches is in the conductivity, and is left out of the shares of the heat and of the medians.", "The grains' walls are taken to scatter every phonon. The values by axis within one grain have the bulk crystal's tunnelling.", "Wavevectors q are in the reciprocal axes of the conventional cell.", "The values leave out spin–orbit coupling.", "The remaining notes are on the crystal's structure and ground state.", "The gap in r²SCAN is typically 20 to 30% too narrow, by our tests."], "structure": {"cell": {"a": 5.262, "c": 14.206}, "sites": [["Mg", "6a", 0, 0, 0], ["Hf", "6a", 0, 0, 0.2106], ["O", "18b", 0.0345, 0.3618, 0.2739]], "relaxed_in": "r²SCAN", "starting_structure": "a calculated one, made by putting other elements into a structure from the Materials Project or the Crystallography Open Database and relaxing it with the learned potential PET-OMat"}, "values": {"conductivity_W_per_m_K": 12, "conductivity_by_axis_W_per_m_K": {"a": 11, "b": 11, "c": 14}, "isotopically_pure_conductivity_W_per_m_K": 12, "conductivity_in_100_nm_grains_W_per_m_K": 6.6, "conductivity_by_axis_within_one_100_nm_grain_W_per_m_K": {"a": 6.2, "b": 6.2, "c": 7.3}, "frequency_below_which_heat_is_carried_in_100_nm_grains_cm-1": {"50%": 87, "90%": 161}, "percent_of_heat_by_the_lowest_three_branches_in_100_nm_grains": 81, "lattice_thermal_diffusivity_mm2_per_s": 4.3, "isochoric_heat_capacity_MJ_per_m3_K": 2.78, "heat_carriers": {"median_free_path_nm": 73, "median_speed_km_per_s": 3.2, "median_lifetime_ps": 22, "percent_of_heat_capacity_that_carries_half_the_heat": 0.78}, "frequency_below_which_heat_is_carried_cm-1": {"50%": 68, "90%": 126}, "percent_of_heat_by_frequency_cm-1": {"0 to 25": 7, "25 to 50": 27, "50 to 75": 21, "75 to 100": 23, "100 to 125": 11, "125 to 150": 4, "150 to 175": 2, "175 to 200": 0, "200 to 225": 0, "225 to 250": 0, "over 250": 5}, "percent_of_heat_by_branch": {"1": 31, "2": 30, "3": 29, "4": 3, "5": 1, "6": 1, "7 to 30": 5}, "modes_that_carry_the_most_heat": [{"branch": 3, "at": "q = (1/11, 0, 0)", "equivalent_wavevectors": 6, "frequency_cm-1": 43, "speed_km_per_s": 6.3, "lifetime_ps": 59, "percent_of_heat": 6.4}, {"branch": 1, "at": "q = (1/11, 0, 0)", "equivalent_wavevectors": 6, "frequency_cm-1": 24, "speed_km_per_s": 3.5, "lifetime_ps": 120, "percent_of_heat": 4.0}, {"branch": 2, "at": "q = (1/11, 0, 1/3)", "equivalent_wavevectors": 6, "frequency_cm-1": 36, "speed_km_per_s": 3.4, "lifetime_ps": 120, "percent_of_heat": 4.0}, {"branch": 1, "at": "q = (0, 1/11, 1/3)", "equivalent_wavevectors": 6, "frequency_cm-1": 36, "speed_km_per_s": 3.3, "lifetime_ps": 99, "percent_of_heat": 3.1}, {"branch": 3, "at": "q = (0, 0, 1/3)", "equivalent_wavevectors": 2, "frequency_cm-1": 47, "speed_km_per_s": 5.8, "lifetime_ps": 71, "percent_of_heat": 3.0}, {"branch": 2, "at": "q = (1/11, 0, 0)", "equivalent_wavevectors": 6, "frequency_cm-1": 25, "speed_km_per_s": 3.6, "lifetime_ps": 80, "percent_of_heat": 2.9}, {"branch": 3, "at": "q = (1/11, 0, 1/3)", "equivalent_wavevectors": 6, "frequency_cm-1": 64, "speed_km_per_s": 5.8, "lifetime_ps": 25, "percent_of_heat": 2.3}, {"branch": 3, "at": "q = (0, 1/11, 1/3)", "equivalent_wavevectors": 6, "frequency_cm-1": 63, "speed_km_per_s": 5.8, "lifetime_ps": 22, "percent_of_heat": 2.1}], "heat_capacity_weighted_anharmonic_linewidth_percent_of_frequency": 1.3, "cubic_forces_at_classical_thermal_displacements_percent_of_harmonic": 14, "four_phonon_percent_of_heat_carrying_phonons_scattering": 4, "tunnelling_percent_of_conductivity": 2}, "ground_state": {"method": "r²SCAN", "program": "dft", "energy_above_hull_meV_per_atom": 32, "magnetic_order": "none"}, "notes_on_the_results": {"notes": ["The conductivity would be 4% higher without four-phonon scattering, and unchanged in the relaxation-time approximation.", "Our own correction for the longest sound waves, which phono3py's mesh samples poorly, gives 14% of the conductivity.", "Tunnelling isn't calculated again for the mean values without four-phonon scattering, with one isotope of each element and in grains, but is held at 0.28 W/(m K).", "By the fitted force constants, the lowest optical mode at Γ is 160 cm⁻¹, moving the atoms mostly along c, with 81% of its kinetic energy on Hf and 17% on Mg; and the lowest mode of the waves that double the cell, at q = (0, 1/2, 1), is 97 cm⁻¹, with 88% of its kinetic energy on Hf.", "A separate calculation of its harmonic spectrum, by frozen waves, found no imaginary mode at its own wavevectors."]}, "run_times": {"this_property": ["Drawing of randomly displaced supercells: 2 s on 4 vCPUs (Intel Xeon).", "r²SCAN single point, 143 runs: from 7 s (30 atoms, 9 k-points) to 83 s (50 atoms, 9 k-points) on 4 vCPUs, summing to 47 min.", "r²SCAN single point, 3 runs (50 atoms): from 7 s (6 k-points) to 30 s (12 k-points) on 16 vCPUs, summing to 45 s.", "r²SCAN DFPT permittivity and Born charges with their ground state (10 atoms, 108 k-points, further k-points of its own for the field's response): 11 s on 4 vCPUs (AMD EPYC 9R45).", "phono3py and FourPhonon, phonon Boltzmann transport with three-phonon scattering and randomly sampled four-phonon processes, after a fit of force constants to given forces (10 atoms, 1,089 three-phonon q-points): 3.5 min on 16 vCPUs (AMD EPYC).", "Together these used 4.3 vCPU-hours."]}}